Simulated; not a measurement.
{"formula": "PtC10N2H8Cl2F2", "space_group": "P-1", "property": "electric field gradients and quadrupole couplings", "method": {"name": "r²SCAN+rVV10", "program": "dft", "known_error": "In our tests on 74 crystals, 83 quadrupole couplings of various elements lay typically 10% from the measured ones, and within 25% four times in five, though small ones can be far off."}, "notes": ["The gradients are for atoms at rest. Vzz is the tensor's principal value of largest size. A coupling is the size of eQVzz/h, for the isotope's tabulated quadrupole moment Q (Stone, IAEA, INDC(NDS)-0833, 2021). A site's number counts its element's sites in the structure's order.", "Spin–orbit coupling is left out, which can move the gradients at and beside Pt. In our tests it moved some heavy elements' by next to nothing, and Bi's in Bi₂Se₃ by over half.", "Our tests had no ²H, and no ¹⁴N in a molecule. Where water or a CH₃, NH₃ or NH₄ group turns, a measured coupling is an average, and can be far smaller.", "The remaining notes are on the crystal's structure and ground state.", "In a crystal of molecules, the gap in r²SCAN+rVV10 was typically 35 to 45% narrower than by G₀W₀ in our tests.", "With spin–orbit coupling a gap in r²SCAN+rVV10 is usually too narrow, so it needn't be nearer the real one than the gap without."], "structure": {"cell": {"a": 6.728, "b": 7.017, "c": 7.482, "alpha": 64.28, "beta": 63.52, "gamma": 80.8}, "sites": [["N", "2i", 0.1532, 0.2441, 0.7114], ["H", "2i", 0.0043, 0.4656, 0.8398], ["H", "2i", 0.1833, 0.7739, 0.4868], ["H", "2i", 0.3134, 0.0448, 0.5545], ["H", "2i", 0.4565, 0.7116, 0.1545], ["Pt", "1a", 0, 0, 0], ["C", "2i", 0.1183, 0.4446, 0.6931], ["C", "2i", 0.2219, 0.6152, 0.4957], ["C", "2i", 0.2933, 0.2076, 0.5349], ["C", "2i", 0.3698, 0.5823, 0.3113], ["C", "2i", 0.4047, 0.3742, 0.3371], ["Cl", "2i", 0.1342, 0.1307, 0.1613], ["F", "2i", 0.4482, 0.672, 0.8299]], "relaxed_in": "r²SCAN+rVV10", "starting_structure": "a measured one from the Crystallography Open Database"}, "values": {"sites": {"N": {"Vzz_1e21_V_per_m2": -3.76, "asymmetry": 0.07, "isotope": "14N", "quadrupole_coupling_size_MHz": 1.86, "highest_NQR_line_MHz": 1.43}, "H1": {"Vzz_1e21_V_per_m2": 2.81, "asymmetry": 0.07, "isotope": "2H", "quadrupole_coupling_size_MHz": 0.195, "highest_NQR_line_MHz": 0.149}, "H2": {"Vzz_1e21_V_per_m2": 2.8, "asymmetry": 0.04, "isotope": "2H", "quadrupole_coupling_size_MHz": 0.194, "highest_NQR_line_MHz": 0.147}, "H3": {"Vzz_1e21_V_per_m2": 2.87, "asymmetry": 0.08, "isotope": "2H", "quadrupole_coupling_size_MHz": 0.198, "highest_NQR_line_MHz": 0.153}, "H4": {"Vzz_1e21_V_per_m2": 2.75, "asymmetry": 0.05, "isotope": "2H", "quadrupole_coupling_size_MHz": 0.19, "highest_NQR_line_MHz": 0.145}, "Pt": {"Vzz_1e21_V_per_m2": null}, "C1": {"Vzz_1e21_V_per_m2": -2.96, "asymmetry": 0.71}, "C2": {"Vzz_1e21_V_per_m2": 3.27, "asymmetry": 0.18}, "C3": {"Vzz_1e21_V_per_m2": -2.2, "asymmetry": 0.67}, "C4": {"Vzz_1e21_V_per_m2": 3.41, "asymmetry": 0.23}, "C5": {"Vzz_1e21_V_per_m2": -4.21, "asymmetry": 0.76}, "Cl": {"Vzz_1e21_V_per_m2": 20.9, "asymmetry": 0.12, "Vzz_axis": "towards a neighbouring Pt", "isotope": "35Cl", "quadrupole_coupling_size_MHz": 41.2, "highest_NQR_line_MHz": 20.7}, "F": {"Vzz_1e21_V_per_m2": 27.9, "asymmetry": 0.18}}}, "ground_state": {"method": "r²SCAN+rVV10", "program": "dft", "energy_above_hull_meV_per_atom": 280, "magnetic_order": "none"}, "notes_on_the_results": {"notes": ["In 10²¹ V/m², Vzz comes out as −8.62 (asymmetry 0.36) at Pt. That isn't given as a value, since it's what is left of large parts that cancel, on which our codes have disagreed.", "By Löwdin's projections, Cl's p orbital along the axis of Vzz holds 1.61 electrons, and the two across it 1.96 each on average. These counts move charge from anions to cations, so they compare only between sites with like neighbours, and to about 0.03 electron. In our tests such counts followed large changes of a gradient, but not always those of about 10%."]}, "run_times": {"this_property": ["r²SCAN+rVV10 single point with electric field gradients (25 atoms, 150 k-points): 14 s on 16 vCPUs (Intel Xeon).", "r²SCAN+rVV10 single point (25 atoms, 150 k-points): 12 s on 16 vCPUs (AMD EPYC).", "Together these used 6.9 vCPU-minutes."]}}